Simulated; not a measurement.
{"formula": "K2MgV2O7", "space_group": "P4_2/mnm", "property": "elastic stiffness", "method": {"name": "r²SCAN, from the stresses under strains of about 1% with the atoms relaxed, at 0 K", "program": "dft", "known_error": "In our tests of r²SCAN on semiconductors and insulators without moments, the bulk modulus was typically 6% from the measured one (167 crystals), and the shear modulus 4%, mostly too high (57)."}, "notes": ["The constants are the independent ones, in Voigt's notation, with x along a and y in the plane of a and b.", "The first three moduli are a polycrystal's, as Hill's means of Reuss's and Voigt's bounds, and they give the sound speeds and the Debye temperature. The hydrostatic bulk modulus is a single crystal's, in the limit of zero pressure. The minimum conductivity is Cahill's estimate of what vibrations alone would carry in the same solid fully disordered, at high temperature, and isn't the crystal's.", "An elastically stable crystal can still have unstable vibrations.", "The remaining notes are on the crystal's structure and ground state.", "In a chromate or an alkali metal's vanadate, the gap in r²SCAN can be too wide, as four were by 15 to 23% in our tests."], "values": {"bulk_modulus_GPa": 40.0, "shear_modulus_GPa": 17.8, "young_modulus_GPa": 46.5, "poisson_ratio": 0.31, "elastically_stable": true, "elastic_constants_GPa": {"C11": 72.0, "C12": 39.6, "C13": 21.8, "C33": 57.0, "C44": 13.1, "C66": 28.0}, "density_g_per_cm3": 2.64, "hydrostatic_bulk_modulus_GPa": 39.1, "bulk_modulus_bounds_GPa": [39.1, 40.8], "shear_modulus_bounds_GPa": [16.9, 18.7], "universal_anisotropy_index": 0.57, "bulk_over_shear_modulus": 2.25, "young_moduli_along_x_y_z_GPa": [48.3, 48.3, 48.5], "linear_compressibilities_along_x_y_z_per_TPa": [6.51, 6.51, 12.6], "longitudinal_sound_speed_km_per_s": 4.91, "transverse_sound_speed_km_per_s": 2.6, "mean_sound_speed_km_per_s": 2.9, "debye_temperature_K": 339, "minimum_lattice_thermal_conductivity_W_per_m_K": 0.86}, "structure": {"cell": {"a": 8.368, "c": 11.354}, "sites": [["K", "4f", 0.1459, 0.1459, 0], ["K", "4g", 0.3189, 0.6811, 0], ["Mg", "4d", 0, 0.5, 0.25], ["V", "8j", 0.3579, 0.3579, 0.2114], ["O", "4e", 0, 0, 0.3457], ["O", "8j", 0.359, 0.359, 0.3565], ["O", "16k", 0.0891, 0.676, 0.3433]], "relaxed_in": "r²SCAN", "starting_structure": "a measured one from the Crystallography Open Database"}, "ground_state": {"method": "r²SCAN", "program": "dft", "energy_above_hull_meV_per_atom": 0, "magnetic_order": "none"}, "run_times": {"this_property": ["r²SCAN relaxation in a fixed cell for the elastic constants, 5 runs (48 atoms, 36 k-points): from 22 s (5 steps) to 72 s (6 steps) on 16 vCPUs, summing to 3.0 min."]}}